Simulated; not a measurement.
{"formula": "Be3Mn4Si3O12S", "space_group": "P-43n", "property": "relaxed structure and ground state", "method": {"name": "r²SCANh", "program": "dft", "in_general": "The crystal is relaxed with density functional theory in a plane-wave PAW code, using r²SCANh, a hybrid of r²SCAN with a tenth of exact exchange, with spin. DFT starts from a learned potential's guess (PET-MAD or PET-OMat) where that lies near the starting structure, and from the starting structure too where the guess goes far. A few collinear magnetic orders are tried wherever a moment survives, and the relaxation keeps the starting symmetry unless such an order lowers it. All this is at 0 K, for perfectly ordered crystals, without zero-point energy, spin–orbit coupling, a Hubbard U or long-range dispersion forces. Here r²SCAN relaxes each crystal first and searches its magnetic orders. r²SCANh then relaxes it again on a coarser k-mesh, and its energy is corrected to the usual mesh by the change that r²SCAN shows between the two. That leaves an error of about 2 meV per atom in an insulator, and up to 20 in a metal. Where both functionals give a crystal no moments and a gap of over 0.15 eV, and r²SCAN shows that the coarser mesh displaces its structure, that is corrected in the same way."}, "structure": {"cell": {"a": 8.256}, "sites": [["Be", "6c", 0.25, 0.5, 0], ["Mn", "8e", 0.1698, 0.1698, 0.1698], ["Si", "6d", 0.25, 0, 0.5], ["O", "24i", 0.084, 0.3593, 0.641], ["S", "2a", 0, 0, 0]], "relaxed_in": "r²SCANh", "starting_structure": "a calculated one from the Materials Project", "before_relaxation": {"space_group": "P-43n", "cell": {"a": 8.387}, "sites": [["Be", "6c", 0.25, 0.5, 0], ["Mn", "8e", 0.1713, 0.1713, 0.1713], ["Si", "6d", 0.25, 0, 0.5], ["O", "24i", 0.0818, 0.3583, 0.6416], ["S", "2a", 0, 0, 0]]}}, "values": {"volume_Å3_per_atom": 12.24, "density_g_per_cm3": 3.28, "formation_energy_eV_per_atom": -2.676, "band_gap_eV": 4.43, "least_direct_gap_eV": 4.46, "magnetic_order": "antiferromagnetic", "net_spin_moment_μB_per_formula_unit": 0.0, "largest_atomic_spin_moment_μB": 4.09}, "notes_on_the_results": {"notes": ["Relaxed Be₃Mn₄Si₃O₁₂S: space group P-43n, 46 atoms in the primitive cell, 12.24 Å³ per atom, 3.28 g/cm³", "Neighbours: Be has 4 O at 1.63 Å [BeO₄ tetrahedron]. Mn has 3 O at 2.06 Å and 1 S at 2.43 Å [MnO₃S tetrahedron, angles 102 to 116°]. Si has 4 O at 1.62 Å [SiO₄ tetrahedron]. O has 1 Si at 1.62 Å, 1 Be at 1.63 Å and 1 Mn at 2.06 Å. S has 4 Mn at 2.43 Å. The shortest Be–Si distance is 2.92 Å, Be–Mn 3.14 Å, Mn–Si 3.14 Å and Mn–Mn 3.97 Å.", "Formation energy: −2.676 eV per atom, from hcp Be (space group P6_3/mmc), antiferromagnetic δ-Mn (space group Im-3m, not its usual form), Si (space group Fd-3m), O₂ molecules and orthorhombic S₈ (space group Fddd).", "Magnetism: antiferromagnetic, with no net moment. Spins are opposed in 2/3 of the Mn–Mn pairs at 3.97 Å and in 2/3 at 4.53 Å. The spins form alternating (100) layers, 1.3 to 2.8 Å apart. The moments within atomic spheres, whose radii are about 0.4 of each atom's shortest bond and so grow with it, are Mn ±4.09, O ±0.03 μB. r²SCAN searched the magnetic orders from 14 collinear starts, and its best with opposed spins was then relaxed in r²SCANh, as were parallel spins. In r²SCANh it lies 24 meV per Mn below them. In r²SCAN itself, the best order with opposed spins lies 34 meV per Mn below parallel spins.", "r²SCAN had relaxed the crystal to 12.24 Å³ per atom.", "Band gap (r²SCANh): 4.43 eV, indirect, from M to Γ. The least direct gap is 4.46 eV, at Γ. On this structure r²SCAN's gap is 3.44 eV, and its least direct gap is 3.47 eV."]}, "run_times": {"this_calculation": ["The learned potential PET-OMat, first guess at the structure, which DFT may not use (46 atoms): 10 s on 4 vCPUs (Intel Xeon).", "r²SCAN single point, 4 runs (46 atoms, spin-polarised): from 15 s (2×2×2 k-mesh) to 33 s (3×3×3 k-mesh) on 4 vCPUs (AMD EPYC), summing to 86 s.", "r²SCAN single point, 17 runs (46 atoms, spin-polarised): from 7 s (3×3×3 k-mesh, light settings) to 79 s (5×5×5 k-mesh) on 16 vCPUs, summing to 9.2 min.", "r²SCAN relaxation, 3 runs (46 atoms, 3×3×3 k-mesh, spin-polarised, 5 steps): 26 to 52 s each on 16 vCPUs, summing to 1.8 min.", "r²SCANh single point, 2 runs (46 atoms, 2×2×2 k-mesh, spin-polarised): 50 s to 2.2 min each on 16 vCPUs (Intel Xeon).", "PBEsol+U single point, 2 runs (46 atoms, 4 k-points, spin-polarised): 9 to 11 s each on 4 vCPUs (AMD EPYC).", "r²SCANh single point, 2 runs (46 atoms, 2×2×2 k-mesh, spin-polarised): 3.3 to 8.7 min each on 16 vCPUs.", "r²SCANh relaxation, 2 runs (46 atoms, 2×2×2 k-mesh, spin-polarised, 4 steps): 74 s to 1.8 min each on 16 vCPUs.", "r²SCAN single point with band energies, 2 runs (46 atoms, 5×5×5 k-mesh, spin-polarised): 2.0 min (bands at 38 k-points) and 2.6 min (bands at 71 k-points) on 16 vCPUs (AMD EPYC).", "r²SCANh single point with band energies (46 atoms, 3×3×3 k-mesh, bands at 1 k-point, spin-polarised): 77 s on 32 vCPUs (AMD EPYC).", "Together these used 9.8 vCPU-hours."]}}